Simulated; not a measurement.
{"formula": "Mg4SnGe", "space_group": "P4/mmm", "property": "refractive index and optical absorption", "method": {"name": "r²SCAN with spin–orbit coupling, by independent particles, with the shift that would give HSE06's gap without the coupling, and without excitons, local fields or phonons", "program": "dft"}, "notes": ["Optical spectrum by independent particles, in the DFT code with r²SCAN and spin–orbit coupling, on the structure that r²SCAN relaxed, without excitons, local fields or phonons. Each transition is smeared by 0.1 eV, which limits how well an onset is placed.", "The remaining notes are on the crystal's structure and ground state.", "The ground state's two gaps alone don't show whether spin–orbit coupling has inverted the bands.", "With spin–orbit coupling a gap in r²SCAN is usually too narrow, unless the bands are inverted, so it needn't be nearer the real one than the gap without."], "caution": "Some of these results are doubtful; see the notes after them.", "structure": {"cell": {"a": 4.637, "c": 6.594}, "sites": [["Mg", "4i", 0, 0.5, 0.2598], ["Sn", "1a", 0, 0, 0], ["Ge", "1d", 0.5, 0.5, 0.5]], "relaxed_in": "r²SCAN", "starting_structure": "a calculated one from the Alexandria database"}, "values": {"refractive_index_at_589_nm": null, "onset_of_direct_absorption_at_1_per_μm_eV": null}, "ground_state": {"method": "r²SCAN", "program": "dft", "energy_above_hull_meV_per_atom": 17, "magnetic_order": "none"}, "notes_on_the_results": {"notes": ["Since the unshifted direct gap with the coupling is so narrow, none of the figures in these notes is given as a value.", "Every transition is moved up by 0.07 eV, which without the coupling would make the least direct gap 0.29 eV, as in HSE06. The coupling narrows r²SCAN's least direct gap by 0.12 eV, to 0.11 eV, which the shift makes 0.18 eV. It narrows r²SCAN's band gap by 0.12 eV, and the same change turns the 0.29 eV in HSE06 into 0.18 eV.", "Averaged over polarisations, absorption reaches 1 per μm (10⁴ cm⁻¹) at 1.53 eV, which is 1.35 eV above the band gap of 0.18 eV, and 10 per μm at 2.13 eV. At 589 nm (2.10 eV) it is 9.4 per μm. Direct absorption that is under 1 per μm, but can still matter in a thick piece, begins at the least direct gap of 0.18 eV.", "Some polarisation reaches 1 per μm at 1.28 eV, and at 1.59 eV all of them do, a spread of 0.31 eV. By axis, it is first reached at 1.59 eV across c and 1.28 eV along c.", "Up to 7 eV, the mean ε₂, smoothed by 0.1 eV, has peaks of 0.64 at 0.4 eV and 56 at 2.9 eV.", "With the ions held, the mean permittivity is 15.24 in the static limit, for a long-wave index of 3.90 and a birefringence of 0.109. At 589 nm the mean refractive index is 5.22 (5.24 across c and 5.19 along c), with a birefringence of 0.047. That photon's energy lies above the direct gap, so the index there is the real part of a complex one, and can change fast with the wavelength. The mean index rises by 1.5416 from 656 to 486 nm, for an Abbe number of 2.7, which doesn't count, since the crystal absorbs at or near those wavelengths.", "Sunlight (AM1.5G) offers 69.0 mA/cm² above the band gap of 0.18 eV, of which a film 500 nm thick on a mirror, with no reflection at its front, absorbs 44.2. With only the radiative loss of a perfect absorber with that gap, the film's efficiency would be 0.5%.", "Without the coupling, by the same functional and shift, absorption would reach 1 per μm at 1.60 eV, which is 1.31 eV above its band gap of 0.29 eV; the spread between polarisations would be 0.37 eV; at 589 nm the absorption would be 9.7 per μm and the index 5.19; the film's efficiency would be 2.6%.", "With the coupling the unshifted direct gap is under 0.15 eV. In this sum one k-point at so narrow a gap stands for its whole cell of the mesh, or is missed, so the absorption near the edge and the permittivity can be out several times over.", "The remaining notes are on the crystal's structure and ground state.", "In r²SCAN, a gap as narrow as this crystal's is often half the real one, or less."], "on_the_method": {"known_error": "Our tests don't cover a spectrum that fails its checks."}}, "run_times": {"this_property": ["r²SCAN single point (6 atoms, 64 k-points): 6 s on 4 vCPUs (AMD EPYC).", "HSE06 single point with band energies, 4 runs (6 atoms, 108 k-points): from 10 s (bands at 1 k-point) to 13 s (bands at 3 k-points) on 16 vCPUs (AMD EPYC), summing to 46 s.", "r²SCAN+SOC single point with band energies (6 atoms, 96 k-points, with a search for the band edges over many further k-points): 6 s on 16 vCPUs (AMD EPYC).", "r²SCAN+SOC ground state and band symmetries (6 atoms, 144 k-points): 18 s on 16 vCPUs (AMD EPYC).", "r²SCAN+SOC single point with independent-particle optics (6 atoms, 256 k-points, 16,384-point k-mesh for the optics, 122 bands): 4.8 min on 16 vCPUs (AMD EPYC).", "r²SCAN single point with independent-particle optics (6 atoms, 256 k-points, 16,384-point k-mesh for the optics, 61 bands): 41 s on 16 vCPUs (AMD EPYC).", "r²SCAN single point with independent-particle optics (6 atoms, 216 k-points, 61 bands, k·p interpolation between the k-points): 42 s on 4 vCPUs (AMD EPYC).", "Together these used 1.8 vCPU-hours."]}}